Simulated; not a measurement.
{"formula": "KCeBr4", "space_group": "C2/m", "property": "magnetic ground state among collinear orders", "method": {"name": "r²SCAN+rVV10", "program": "dft", "known_error": "On compounds of Ce, Yb and the actinides in our tests, it told rightly whether a magnet has a net moment or is an antiferromagnet in 29 of 41, and gave moments to 30 of 43 that have no magnetic order. Its competing phases and elements may have used any of our builds. Put on one zero, their energies agreed within 0.13 meV per atom in nine of ten, but about one magnetic run in fifty ended in another state."}, "notes": ["The moments are spins alone, and a site's is that within a sphere whose radius is about 0.4 of its atom's shortest bond.", "r²SCAN leaves the 4f electron of trivalent Ce at the Fermi level, which can make an insulator a metal. A partly filled 4f shell has several states in r²SCAN, and a calculation can end in one that is up to 0.1 eV per atom above the lowest.", "The moment on Ce is the spin alone, without the orbital moment, which opposes the spin and is usually larger."], "caution": "Some of these results are doubtful; see the notes after them.", "structure": {"cell": {"a": 11.896, "b": 4.573, "c": 8.345, "beta": 104.72}, "sites": [["K", "2a", 0, 0, 0], ["Ce", "2d", 0, 0.5, 0.5], ["Br", "4i", 0.1287, 0, 0.4046], ["Br", "4i", 0.3671, 0, 0.1624]], "relaxed_in": "r²SCAN+rVV10", "starting_structure": "a calculated one from the Alexandria database"}, "values": {"magnetic_order": "ferromagnetic", "kind_of_order_is_decided_in_this_method": false, "net_moment_μB_per_formula_unit": 1.0, "magnetisation_T": 0.053, "site_moments_μB": {"Ce": 1.01}, "list_of_orders": [{"order": "spins opposed in none of the Ce–Ce pairs at 4.57 Å, all at 6.37 Å and none at 8.35 Å", "energy_meV_per_magnetic_atom": -182}, {"order": "spins opposed in all of the Ce–Ce pairs at 4.57 Å, half at 6.37 Å and all at 8.35 Å", "energy_meV_per_magnetic_atom": -182}, {"order": "spins opposed in all of the Ce–Ce pairs at 4.57 Å, half at 6.37 Å and none at 8.35 Å", "energy_meV_per_magnetic_atom": -182}, {"order": "spins opposed in none of the Ce–Ce pairs at 4.57 Å, none at 6.37 Å and all at 8.35 Å", "energy_meV_per_magnetic_atom": -129}, {"order": "parallel spins", "energy_meV_per_magnetic_atom": 0}]}, "ground_state": {"method": "r²SCAN+rVV10", "program": "dft", "energy_above_hull_meV_per_atom": 86}, "notes_on_the_results": {"notes": ["A second start reached a lower form with another magnetic state, so the kind of order isn't decided.", "By their coarse meshes of k-points, the list's energies can be several meV off.", "Started from a learned potential's guess instead, DFT relaxes the crystal into another form, with space group C2/m and 33.86 Å³ per atom, which is 7 meV per atom lower, and which the energy above the hull doesn't count. That form is antiferromagnetic, with moments of up to 1.00 μB within atomic spheres.", "The magnetic order is undecided, since the lowest states are too close to rank with confidence. One of them has opposed spins and no net moment, and the values are for another.", "This is the lowest state, but for one that is told of below, found from 11 collinear starts. The list's distances and energies, per Ce, are from rougher runs with fewer k-points, on the structure relaxed from parallel spins. With the full k-points, and relaxed only where that promised a gain, the best other state lies within 0.1 meV per Ce of it. The list leaves out further states, from −57 up.", "The rougher runs and the final ones disagree by far more than their k-points explain, so they probably reached different fillings of the orbitals. So the differences from parallel spins in the list aren't couplings of the spins, and the order is in doubt.", "An earlier run with moments ended about 30 meV per atom below the ground state that is given, in a state of the electrons that the final runs didn't find again. So the crystal's energy is probably too high by about that, and the differences between its magnetic orders are in doubt.", "Beside the open 4f shell of trivalent Ce, the gap in r²SCAN+rVV10 usually opens at the 4f levels, and one of this size was typically a third of HSE06's in our tests."]}}